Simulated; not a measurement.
{"formula": "CaMgAg4", "space_group": "P6/mmm", "property": "orbital make-up of the electronic states", "method": {"name": "r²SCAN, with Löwdin's projections of the states", "program": "our DFT code", "known_error": "In our tests on 61 crystals, our DFT code and VASP agreed within 0.05 eV on a centre and 1 point on a share nine times in ten, but another choice of orbitals often changes a share by 10 to 60% of itself, and typically moves a centre by 0.1 eV, or by 0.3 for an early metal's d and 0.7 for a metal's p."}, "notes": ["Our DFT code projects the states on free atoms' orbitals, made orthogonal by Löwdin's method, and our own script averages over energy, so counts and shares are approximate.", "A shell's centre is the mean energy of the middle 80% of its filled states, over all its element's atoms, and its marks are the means around their 10% and 90% points. Its count includes its share of the bonds, so a formally empty shell has one too.", "Energies are from the Fermi level, and states are counted down to −12 eV. A shell may have gaps between its marks, so its centre is a mean and needn't be a level. Weight in a distant band can pull a mark far out, and the centre too.", "Densities of states are of both spins, and are converged to about 5%, except beside narrow peaks and in dips. Those at the Fermi level are averaged over about 0.1 eV, so beside a steep edge they take in its tail.", "The empty d shell of Ca is projected on for the shares, and not for the counts.", "The d shell of Ca is wide enough to take in part of the neighbours' states, so its weight at the Fermi level can be too high."], "caution": "Some of these results are doubtful; see the notes after them.", "values": {"filled_shells": {"Ag 4d": {"electrons_per_atom": 9.9, "centre_eV": -4.91, "lower_mark_eV": -5.9, "upper_mark_eV": -3.8}}, "states_at_the_fermi_level_per_eV_per_atom": 0.39, "mean_states_per_eV_per_atom_in_ranges_from_the_fermi_level": {"−1.5 to 0 eV": 0.32, "−0.3 to 0 eV": 0.36, "0 to 0.3 eV": 0.4, "0 to 1.5 eV": 0.39}, "shares_at_the_fermi_level_percent": {"Ca 3d": 21, "Ag 4d": 5, "the rest": 73}, "states_at_the_fermi_level_per_eV_per_atom_of_its_element": {"Ca 3d": 0.5, "Ag 4d": 0.032}}, "structure": {"cell": {"a": 4.685, "c": 6.695}, "sites": [["Ca", "1a", 0, 0, 0], ["Mg", "1b", 0, 0, 0.5], ["Ag", "4h", "1/3", "2/3", 0.285]], "relaxed_in": "r²SCAN", "starting_structure": "a calculated one from the Alexandria database"}, "ground_state": {"method": "r²SCAN", "program": "our DFT code", "energy_above_hull_meV_per_atom": 78, "magnetic_order": "none"}, "notes_on_the_results": {"notes": ["Within 1.5 eV of the Fermi level the density of states, per eV and atom and averaged over about 0.1 eV, is highest (0.43) at the upper end of that range. Within 1.5 eV of the Fermi level it is lowest (0.29) at −0.85 eV.", "The rest of the states lies in shells that aren't named, such as most elements' outer s, or in no orbital, as between the atoms. At the Fermi level it is so large that the named shells are a poor description. Most metals' empty p shells aren't projected on, so their neighbours' counts and shares take in part of that weight."]}, "run_times": {"this_property": ["Our DFT code, r²SCAN single point with density of states, 2 runs (6 atoms, 486 k-points, 2,560-point k-mesh for the density of states): 39 to 47 s each on 4 vCPUs (Intel Xeon).", "Of these, the runs added for the analysis of the shells (methods run: r²SCAN) used 2.6 vCPU-minutes.", "Of these, the runs added for the analysis of the Fermi level (methods run: r²SCAN) used 3.1 vCPU-minutes.", "A calculation may also rest on runs that weren't added for it."]}}